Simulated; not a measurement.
{"formula": "Ag2NiScF7", "space_group": "Imm2", "property": "surface energy and band edges", "of": {"face": "(1 0 1)", "terminations": ["half a plane of F, with 2 F at 0.26 Å and 2 F at 0.77 Å beneath it as cut", "half a plane of F, with F at 0.38 Å and Ag at 1.07 Å beneath it as cut"]}, "method": {"name": "r²SCAN+U (U = 2.4 eV on Ni) on a slab", "program": "dft"}, "notes": ["The cut leaves half of one plane on each side, and a face that ends in a whole plane can have very different values.", "The cut breaks 15.9 Ag–F (2.35 to 2.69 Å), 3.5 Ni–F (1.97 to 2.00 Å) and 1.8 Sc–F (2.00 Å) bonds per nm², for the two new faces together.", "The slab's two sides differ, so its energy and stress are their means, and any pair of numbers is in the order of the terminations.", "With a U, the d or f electrons at a face may have several states, and no other was sought.", "The slab is bare and stoichiometric. A learned potential (PET-OMat) chose its cut.", "The remaining notes are on the crystal's structure and ground state.", "In our tests on five chlorides and bromides, the gap in r²SCAN with a U was up to 1.5 eV too narrow. We have tested no fluoride, whose gap may be several eV too narrow.", "r²SCAN+U can choose the wrong magnetic order, or give one to a crystal that really has none."], "caution": "Some of these results are doubtful; see the notes after them.", "values": {"mean_surface_energy_J_per_m2": null, "ionisation_energy_eV": null, "electron_affinity_eV": null}, "structure": {"cell": {"a": 7.432, "b": 10.525, "c": 7.778}, "sites": [["Ag", "4c", 0.2421, 0, 0], ["Ag", "4d", 0, 0.2658, 0.2105], ["Ni", "4c", 0.2481, 0, 0.4618], ["Sc", "4d", 0, 0.2481, 0.7148], ["F", "2a", 0, 0, 0.371], ["F", "2b", 0, 0.5, 0.0482], ["F", "4d", 0, 0.1545, 0.944], ["F", "4d", 0, 0.3487, 0.4907], ["F", "8e", 0.1978, 0.1325, 0.6392], ["F", "8e", 0.1999, 0.3666, 0.7848]], "relaxed_in": "r²SCAN+U (U = 2.4 eV on Ni)", "starting_structure": "a calculated one from the Materials Cloud three-dimensional crystals database, as copied in the data set Massive Atomic Diversity", "slab": {"atoms": 132, "thickness_A": 16.1, "surface_cell": {"a": 7.53, "b": 15.05, "gamma": 91.3}}}, "ground_state": {"method": "r²SCAN+U", "program": "dft", "energy_above_hull_meV_per_atom": 13, "magnetic_order": "antiferromagnetic"}, "notes_on_the_results": {"notes": ["As cut, the slab has an electric field inside, from a polar cut or from charge that passes between its sides, and it wasn't relaxed. Another termination of this face needn't have one. Such a field tilts a slab's levels, and makes its energy depend on its thickness. So its figures are unreliable, and none is given as a value."], "on_the_method": {"known_error": "None applies, since it gives no value."}}, "run_times": {"this_property": ["The learned potential PET-OMat, first guess at the structure, which DFT may not use (22 atoms): 11 s on 4 vCPUs (AMD EPYC).", "The learned potential PET-OMat, screening and relaxations of candidate slabs, 6 runs: from 9 s (at most 96 atoms) to 11 min (at most 96 atoms, 11 faces) on 16 vCPUs (AMD EPYC), summing to 25 min.", "r²SCAN+U single point, 22 runs (spin-polarised): from 23 s (22 atoms, 42 k-points) to 34 min (154 atoms, 9 k-points, cell with vacuum) on 16 vCPUs (Intel Xeon), summing to 2.8 h.", "r²SCAN+U single point (22 atoms, 36 k-points, spin-polarised): 86 s on 4 vCPUs (Intel Xeon).", "r²SCAN+U single point, 2 runs (132 atoms, spin-polarised, cell with vacuum): 13 min (32 k-points) and 13 min (36 k-points) on 32 vCPUs (Intel Xeon).", "r²SCAN+U relaxation in a fixed cell, 4 runs (6 k-points, spin-polarised, cell with vacuum): from 9.4 min (88 atoms, 14 steps) to 17 min (132 atoms, 10 steps) on 16 vCPUs (Intel Xeon), summing to 51 min.", "r²SCAN+U single point with band energies, 2 runs (132 atoms, 6 k-points, bands at 17 k-points, spin-polarised, cell with vacuum): 17 to 24 min each on 16 vCPUs (Intel Xeon).", "r²SCAN+U single point with band energies (22 atoms, 3×3×3 k-mesh, bands at 1 k-point, spin-polarised): 57 s on 4 vCPUs (Intel Xeon).", "HSE06 single point with band energies (22 atoms, 3×3×3 k-mesh, bands at 1 k-point, spin-polarised): 96 s on 16 vCPUs (AMD EPYC).", "Together these used 91 vCPU-hours.", "These runs were for 9 cuts of its faces together."]}}